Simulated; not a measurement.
{"formula": "K2PbPaS4", "space_group": "P2/m", "property": "Bader charges", "method": {"name": "r²SCAN+rVV10, with Bader's analysis of the density", "program": "our DFT code", "known_error": "In our tests on over 100 crystals, our DFT code's and VASP's mean charges of an element differed by 0.01 e in the median, and by about 0.3 e at most, in perchlorates, where our DFT code's match a calculation with all the electrons."}, "notes": ["A Bader charge is not an oxidation state: in a salt it's usually smaller, and in an alloy it also counts how the atoms share the space.", "Our own script averages the atoms' charges, and gives any maximum of the density on a bond between two like atoms of a non-metal or metalloid to those atoms.", "The values leave out spin–orbit coupling.", "The remaining notes are on the crystal's structure and ground state.", "Few compounds of Pa have been made, so a missing competing phase is likelier than usual.", "A partly filled 5f shell has several states in r²SCAN, and a calculation can end in one that is up to 0.1 eV per atom above the lowest, with another gap and another ranking of the magnetic orders.", "r²SCAN puts the filled 5f levels of protactinium too high and the empty ones too low, so the real gap may be much wider than r²SCAN's.", "With spin–orbit coupling a gap in r²SCAN+rVV10 is usually too narrow, so it needn't be nearer the real one than the gap without.", "r²SCAN+rVV10 can choose the wrong magnetic order, or give one to a crystal that really has none."], "caution": "The crystal's structure or ground state is in some doubt; see the notes after the results.", "values": {"mean_charges_e": {"K": 0.81, "Pb": 1.06, "Pa": 2.23, "S": -1.23}, "mean_basin_volumes_Å3": {"K": 21.3, "Pb": 24.9, "Pa": 20.8, "S": 33.2}}, "structure": {"cell": {"a": 7.324, "b": 4.182, "c": 7.59, "beta": 108.15}, "sites": [["K", "1a", 0, 0, 0], ["K", "1e", 0.5, 0.5, 0], ["Pb", "1f", 0, 0.5, 0.5], ["Pa", "1g", 0.5, 0, 0.5], ["S", "2m", 0.2629, 0, 0.712], ["S", "2n", 0.2816, 0.5, 0.2923]], "relaxed_in": "r²SCAN+rVV10", "starting_structure": "a calculated one from the Alexandria database"}, "ground_state": {"method": "r²SCAN+rVV10", "program": "our DFT code", "energy_above_hull_meV_per_atom": 9, "magnetic_order": "antiferromagnetic"}, "notes_on_the_results": {"notes": ["The remaining notes are on the crystal's structure and ground state.", "The ground state's moments on protactinium are the spins alone, without the orbital moments that spin–orbit coupling brings. The real moments on protactinium, and their order, may be quite different, or they may vanish.", "Against the structure on which the magnetic orders were first compared, the lowest one's relaxation strains the crystal by up to 1.4%.", "The ground state's band edges weren't searched for again with spin–orbit coupling, so its gap with that may be too wide."]}, "run_times": {"this_property": ["Our DFT code, r²SCAN+rVV10 single point with Bader charges (32 atoms, 48 k-points, spin-polarised): 2.6 min on 16 vCPUs (Intel Xeon)."]}}